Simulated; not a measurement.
{"material": "Li on GaAs(001)", "family": "semiconductors under one contact", "design": {"semiconductor": "GaAs", "face": "(001)", "contact": "Li"}, "name": "Li on GaAs(001)", "semiconductor": "GaAs", "semiconductor_face": "(001)", "contact": "Li", "contact_structure": "bcc", "contact_space_group": "Im-3m", "spin": "none, so any magnetic order is left out", "terminating_element": null, "segregated_element": null, "method": "Periodic cells of alternating semiconductor and contact, each with two interfaces and its own orientation of the contact, which takes the strain. The learned potential PET-MAD chose each cell's endings and arrangement. Our DFT code then relaxed all but the semiconductor's middle in r²SCAN (PAW, 480 eV). A barrier joins r²SCAN's Fermi level to the bulk's HSE06 band edges through the electrostatic potential in that middle, with spin–orbit coupling in the valence edge. It and the interface energy are means of the cell's two interfaces. The interface energy is against the bulk semiconductor and the strained contact, whose strain energy is the learned potential's, at the chemical potentials given, which are in the middle of any range that is left free, and against the pure element for any added atoms. That with no reservoir has each cell at the potentials that favour it least, of those that the two crystals allow. A relaxation has settled once its forces are under 0.12 eV/Å and the next step promises under 0.03 eV, or once they are under 0.35 eV/Å and two steps have gained under 0.03 eV.", "check_against_measurements": {"summary": "The calculated electron barriers were compared with 84 published values, for cleanly laid metals and a few silicides on 16 semiconductors, and their difference between two semiconductors under one contact was 0.42 eV off (root mean square), or 0.38 eV without two partly finished cases. Diamond, SiC, GaN and ZnO were then set aside, as their barriers had been 0.6 to 1.2 eV off in separate checks of changing the contact, and on the other eleven it was 0.30 eV off, against 0.58 eV for predicting none, with barriers that were 0.16 eV too low on average, and nearly 0.4 eV on ZnS, ZnTe and CdTe. The difference between two contacts on one III–V crystal was worse than predicting none, and so was that between two nitrides or other such compounds on Si or Ge. On Ge, counting a later comparison, six of the seven contacts that were calculated under 0.35 eV measure 0.49 to 0.60. The ordered alloys, InAs, GaSb, AlSb, AlP, BP, BAs, BeTe, CdSe, the polar faces of CdS, compound contacts on any of these but Si and Ge, hole barriers, interface energies and the effect of changing the face are unchecked.", "properties": {"electron barrier": {"bar": "missed, with an error in a change of 0.42 eV, against a bar of 0.40 and 1.50 for predicting no change, once two partly finished cases are counted", "least_change_taken_as_resolved": "0.45 eV"}}, "failed": {"a barrier's change between two contacts on one III–V crystal": "an error in a change of 0.22 eV, against a bar of 0.40 and 0.17 for predicting no change", "a barrier's change between two nitrides or other such compounds on Si or Ge": "an error in a change of 0.36 eV, against a bar of 0.40 and 0.26 for predicting no change"}}, "notes": ["arsenic's chemical potential is against its layers as r²SCAN relaxed them, which lie much further apart than in grey arsenic", "every interface is clean and at 0 K; the search lets the outer 3 to 4 Å of each crystal mix, which for a reactive metal can take up most or all of the contact, as that may be only 11 Å thick", "the search is short and can miss the lowest arrangement, and the barriers have no image lowering or band bending", "the k-mesh is shifted to leave out the zone's centre, so states at a band's very edge aren't sampled; a negative barrier means that the Fermi level lies in the band, and its size is rough", "VASP supplied the band edges' small steps from the k-mesh to the true extrema, and the spin–orbit shift"], "caution": "Some of these results are doubtful; see the notes after them.", "electron_barrier_eV": 0.0, "hole_barrier_eV": 1.22, "hse06_band_gap_eV": 1.23, "interface_energy_J_per_m2": -2.3, "interface_energy_with_no_reservoir_J_per_m2": -1.98, "values_are": "means over the cells", "cells_without_a_result": 0, "barrier_standard_error_eV": 0.14, "barrier_standard_error_is": "from the difference between a cell's two interfaces", "chemical_potentials_against_the_elements_eV": {"Ga": -0.45, "As": -0.45, "Li": 0.0}, "cells": [{"contact_face": "(110)", "contact_strains_percent": [5.3, -0.7], "area_angstrom2": 80.4, "formula": "As48Ga39Li52", "electron_barrier_eV": -0.13, "hole_barrier_eV": 1.35, "interface_energy_J_per_m2": -2.45, "rough_electron_barriers_at_the_semiconductors_upper_and_lower_faces_from_the_field_in_its_middle_eV": [0.13, -0.38], "depth_of_the_deepest_atom_whose_bonding_differs_from_the_bulks_angstrom": 5.7, "k_mesh": [4, 4, 1], "largest_force_eV_per_angstrom": 0.053, "relaxation_settled": true, "thickest_mixed_layer_angstrom": 7.4, "contact_atoms": 52, "contact_atoms_over_3.6_angstrom_from_the_semiconductors": 1, "structure_from_the_learned_potential": {"lattice_angstrom": [[4.01, 8.019, 0.0], [-8.019, 4.01, 0.0], [0.433, -4.196, 35.132]], "species": ["As", "As", "Li", "Li", "Li", "Li", "Li", "Li", "Li", "Li", "As", "Li", "Li", "As", "As", "As", "Li", "Li", "Ga", "Li", "Ga", "Li", "Ga", "Ga", "Li", "As", "As", "As", "As", "As", "Li", "Li", "Ga", "Ga", "Ga", "Ga", "Ga", "As", "As", "As", "As", "As", "Ga", "Ga", "Ga", "Ga", "Ga", "As", "As", "As", "As", "As", "Ga", "Ga", "Ga", "Ga", "Ga", "As", "As", "As", "As", "As", "Ga", "Ga", "Ga", "Ga", "Ga", "As", "As", "As", "As", "As", "Ga", "Ga", "Ga", "Ga", "Ga", "As", "As", "As", "As", "As", "Ga", "Ga", "Ga", "Ga", "Ga", "As", "As", "As", "As", "As", "Li", "Ga", "Ga", "Li", "Li", "Ga", "Li", "Li", "Ga", "Li", "As", "As", "As", "As", "Li", "Li", "Li", "Li", "Li", "Li", "Ga", "Li", "Li", "Li", "Li", "Li", "As", "As", "As", "Li", "Li", "Li", "Li", "Li", "Li", "Li", "Li", "Li", "Li", "Li", "Li", "Li", "Li", "Li", "Li", "Li", "Li"], "cartesian_positions_angstrom": [[-1.508, 7.661, -14.598], [-5.516, 4.477, -14.552], [-3.404, 5.912, -14.054], [-1.115, 10.109, -13.845], [-0.345, 5.576, -13.339], [-3.758, 8.532, -13.502], [0.952, 8.126, -13.595], [-3.93, 11.954, -13.494], [-6.159, 6.67, -13.16], [-2.336, 3.056, -12.814], [2.204, 5.847, -12.788], [-1.639, 7.816, -12.092], [-4.966, 4.207, -11.976], [-0.259, 1.998, -11.864], [-3.83, 6.537, -11.538], [-0.099, 9.775, -11.489], [0.599, 4.372, -11.023], [0.899, 7.332, -10.944], [-4.464, 8.894, -10.818], [3.78, 7.677, -10.581], [-1.56, 6.0, -10.288], [-6.299, 6.013, -10.212], [-2.032, 2.035, -10.091], [-2.158, 9.813, -9.977], [-3.94, 6.057, -9.026], [-6.01, 3.946, -8.729], [-5.97, 8.018, -8.678], [-2.014, 4.052, -8.675], [1.996, 8.045, -8.648], [-1.933, 7.88, -8.494], [0.56, 6.028, -8.565], [-6.072, 5.977, -7.247], [-4.024, 11.953, -7.236], [-4.021, 3.917, -7.184], [-4.006, 8.092, -7.108], [-0.052, 3.963, -7.117], [0.049, 8.125, -7.075], [-3.997, 2.036, -5.658], [-4.01, 5.992, -5.733], [-4.008, 10.052, -5.69], [-0.021, 1.947, -5.716], [0.012, 6.021, -5.717], [2.005, 6.015, -4.253], [-2.005, 2.005, -4.253], [-2.005, 6.015, -4.253], [-2.005, 10.024, -4.253], [-6.015, 6.015, -4.253], [2.005, 8.019, -2.835], [-2.005, 4.01, -2.835], [-2.005, 8.019, -2.835], [-6.015, 4.01, -2.835], [2.005, 4.01, -2.835], [-4.01, 8.019, -1.418], [4.01, 8.019, -1.418], [0.0, 4.01, -1.418], [0.0, 8.019, -1.418], [-4.01, 4.01, -1.418], [-4.01, 10.024, 0.0], [0.0, 2.005, 0.0], [0.0, 6.015, 0.0], [-4.01, 2.005, 0.0], [-4.01, 6.015, 0.0], [-2.005, 6.015, 1.418], [-2.005, 10.024, 1.418], [-6.015, 6.015, 1.418], [2.005, 6.015, 1.418], [-2.005, 2.005, 1.418], [-2.005, 8.019, 2.835], [-6.015, 4.01, 2.835], [2.005, 4.01, 2.835], [2.005, 8.019, 2.835], [-2.005, 4.01, 2.835], [0.0, 4.01, 4.253], [0.0, 8.019, 4.253], [-4.01, 4.01, 4.253], [-4.01, 8.019, 4.253], [0.0, 0.0, 4.253], [0.004, 6.012, 5.677], [-4.013, 1.995, 5.684], [-4.002, 6.027, 5.664], [-3.995, 10.021, 5.693], [-0.017, 2.005, 5.704], [2.009, 5.969, 7.073], [-2.035, 2.062, 7.113], [-5.996, 6.056, 7.059], [-2.006, 5.985, 7.074], [-1.989, 10.003, 7.102], [-2.035, 4.055, 8.555], [-6.025, 4.026, 8.523], [1.928, 7.974, 8.587], [-6.027, 8.027, 8.566], [-1.863, 7.989, 8.619], [-2.179, 2.056, 10.083], [3.973, 8.0, 9.966], [-3.954, 8.029, 9.952], [-0.086, 3.883, 10.096], [-6.156, 6.025, 10.08], [-4.017, 3.92, 10.118], [1.995, 5.892, 10.204], [-1.884, 5.972, 10.24], [0.098, 8.061, 10.499], [-1.652, 9.974, 10.278], [-4.089, 6.072, 11.489], [-3.827, 10.025, 11.513], [-0.215, 1.828, 11.654], [0.126, 5.773, 11.826], [-6.35, 4.101, 12.161], [2.321, 7.716, 12.346], [-3.605, 2.333, 12.321], [-6.252, 7.482, 12.444], [-2.069, 5.012, 12.816], [-3.09, 7.961, 13.076], [-0.328, 7.78, 13.358], [-4.748, 5.6, 13.889], [-1.313, 1.947, 13.964], [-4.399, 10.136, 14.07], [1.01, 5.413, 14.185], [-0.978, 9.938, 14.705], [-3.233, 3.73, 14.673], [1.823, 7.737, 14.956], [-5.012, 7.83, 15.042], [-4.975, 4.02, 16.62], [-3.072, 8.917, 16.404], [-3.126, 6.174, 15.772], [-0.121, -0.083, 16.608], [2.023, 5.701, 16.609], [-6.94, 6.636, 16.091], [-2.667, 1.795, 16.341], [-0.35, 7.344, 16.267], [-1.267, 4.36, 16.143], [-4.226, 10.147, 19.507], [-4.936, 7.285, 17.754], [-5.572, 5.138, 19.715], [0.968, 7.525, 19.134], [0.3, 4.515, 18.702], [-0.554, 1.769, 18.767], [-1.23, 9.813, 18.604], [-2.064, 6.931, 18.735], [-2.716, 4.04, 18.679]]}, "structure_relaxed_in_r2scan": {"lattice_angstrom": [[4.01, 8.019, 0.0], [-8.019, 4.01, 0.0], [0.454, -4.161, 35.14]], "species": ["As", "As", "Li", "Li", "Li", "Li", "Li", "Li", "Li", "Li", "As", "Li", "Li", "As", "As", "As", "Li", "Li", "Ga", "Li", "Ga", "Li", "Ga", "Ga", "Li", "As", "As", "As", "As", "As", "Li", "Li", "Ga", "Ga", "Ga", "Ga", "Ga", "As", "As", "As", "As", "As", "Ga", "Ga", "Ga", "Ga", "Ga", "As", "As", "As", "As", "As", "Ga", "Ga", "Ga", "Ga", "Ga", "As", "As", "As", "As", "As", "Ga", "Ga", "Ga", "Ga", "Ga", "As", "As", "As", "As", "As", "Ga", "Ga", "Ga", "Ga", "Ga", "As", "As", "As", "As", "As", "Ga", "Ga", "Ga", "Ga", "Ga", "As", "As", "As", "As", "As", "Li", "Ga", "Ga", "Li", "Li", "Ga", "Li", "Li", "Ga", "Li", "As", "As", "As", "As", "Li", "Li", "Li", "Li", "Li", "Li", "Ga", "Li", "Li", "Li", "Li", "Li", "As", "As", "As", "Li", "Li", "Li", "Li", "Li", "Li", "Li", "Li", "Li", "Li", "Li", "Li", "Li", "Li", "Li", "Li", "Li", "Li"], "cartesian_positions_angstrom": [[-1.506, 7.725, -14.62], [-5.623, 4.512, -14.546], [-3.359, 5.864, -14.079], [-1.036, 10.159, -13.906], [-0.379, 5.559, -13.499], [-3.759, 8.574, -13.661], [0.96, 8.098, -13.746], [-3.986, 11.984, -13.528], [-6.223, 6.699, -13.23], [-2.175, 2.999, -12.95], [2.225, 5.87, -12.78], [-1.622, 7.856, -12.156], [-4.883, 4.224, -12.084], [-0.216, 1.956, -11.754], [-3.767, 6.512, -11.542], [-0.051, 9.798, -11.48], [0.641, 4.381, -11.06], [0.927, 7.362, -10.993], [-4.408, 8.881, -10.878], [3.79, 7.641, -10.584], [-1.562, 6.011, -10.283], [-6.258, 6.007, -10.206], [-2.022, 2.069, -10.071], [-2.112, 9.834, -10.011], [-3.942, 6.029, -9.033], [-5.988, 3.932, -8.68], [-5.972, 8.035, -8.656], [-1.998, 4.071, -8.626], [1.994, 8.062, -8.616], [-1.926, 7.907, -8.49], [0.543, 6.025, -8.61], [-6.087, 5.985, -7.256], [-4.024, 11.951, -7.223], [-4.004, 3.915, -7.161], [-3.998, 8.102, -7.125], [-0.005, 3.958, -7.104], [0.048, 8.12, -7.064], [-3.998, 2.034, -5.632], [-4.009, 6.006, -5.714], [-4.005, 10.049, -5.669], [-0.027, 1.936, -5.682], [0.01, 6.021, -5.689], [2.005, 6.015, -4.253], [-2.005, 2.005, -4.253], [-2.005, 6.015, -4.253], [-2.005, 10.024, -4.253], [-6.015, 6.015, -4.253], [2.005, 8.019, -2.835], [-2.005, 4.01, -2.835], [-2.005, 8.019, -2.835], [-6.015, 4.01, -2.835], [2.005, 4.01, -2.835], [-4.01, 8.019, -1.418], [4.01, 8.019, -1.418], [0.0, 4.01, -1.418], [0.0, 8.019, -1.418], [-4.01, 4.01, -1.418], [-4.01, 10.024, 0.0], [0.0, 2.005, 0.0], [0.0, 6.015, 0.0], [-4.01, 2.005, 0.0], [-4.01, 6.015, 0.0], [-2.005, 6.015, 1.418], [-2.005, 10.024, 1.418], [-6.015, 6.015, 1.418], [2.005, 6.015, 1.418], [-2.005, 2.005, 1.418], [-2.005, 8.019, 2.835], [-6.015, 4.01, 2.835], [2.005, 4.01, 2.835], [2.005, 8.019, 2.835], [-2.005, 4.01, 2.835], [0.0, 4.01, 4.253], [0.0, 8.019, 4.253], [-4.01, 4.01, 4.253], [-4.01, 8.019, 4.253], [0.0, 0.0, 4.253], [-0.002, 6.011, 5.66], [-4.006, 1.999, 5.672], [-4.004, 6.022, 5.647], [-3.987, 10.016, 5.67], [-0.02, 2.012, 5.679], [2.017, 5.983, 7.056], [-2.024, 2.038, 7.122], [-6.002, 6.045, 7.05], [-2.015, 5.981, 7.08], [-1.988, 9.998, 7.106], [-2.052, 4.044, 8.544], [-6.007, 4.037, 8.493], [1.921, 7.963, 8.532], [-6.043, 8.027, 8.522], [-1.859, 7.977, 8.576], [-2.202, 2.018, 10.107], [3.971, 8.0, 9.933], [-3.957, 8.03, 9.907], [-0.094, 3.899, 10.119], [-6.176, 6.032, 10.087], [-4.03, 3.932, 10.159], [1.975, 5.905, 10.184], [-1.879, 5.975, 10.246], [0.086, 8.052, 10.548], [-1.631, 9.96, 10.276], [-4.093, 6.099, 11.462], [-3.839, 10.031, 11.459], [-0.21, 1.81, 11.631], [0.127, 5.819, 11.835], [-6.381, 4.071, 12.199], [2.225, 7.681, 12.359], [-3.679, 2.271, 12.352], [-6.233, 7.514, 12.458], [-2.047, 5.07, 12.9], [-3.096, 7.969, 13.081], [-0.455, 7.647, 13.63], [-4.746, 5.58, 13.898], [-1.346, 1.962, 13.978], [-4.362, 10.209, 14.118], [0.998, 5.414, 14.246], [-0.979, 9.942, 14.787], [-3.244, 3.707, 14.646], [1.792, 7.756, 14.944], [-4.976, 7.84, 15.011], [-4.934, 4.04, 16.626], [-3.055, 8.888, 16.354], [-3.032, 6.198, 15.682], [-0.202, -0.023, 16.588], [2.083, 5.709, 16.597], [-6.942, 6.676, 15.992], [-2.654, 1.804, 16.376], [-0.265, 7.317, 16.39], [-1.286, 4.35, 16.114], [-4.196, 10.188, 19.454], [-4.907, 7.24, 17.725], [-5.56, 5.147, 19.716], [0.98, 7.623, 19.17], [0.343, 4.514, 18.661], [-0.616, 1.77, 18.808], [-1.138, 9.832, 18.588], [-2.082, 6.929, 18.776], [-2.679, 3.934, 18.65]]}}, {"contact_face": "(110)", "contact_strains_percent": [-0.1, -5.8], "area_angstrom2": 48.2, "formula": "As27Ga24Li35", "electron_barrier_eV": 0.21, "hole_barrier_eV": 1.02, "interface_energy_J_per_m2": -2.4, "rough_electron_barriers_at_the_semiconductors_upper_and_lower_faces_from_the_field_in_its_middle_eV": [0.03, 0.39], "depth_of_the_deepest_atom_whose_bonding_differs_from_the_bulks_angstrom": 5.7, "k_mesh": [6, 4, 1], "largest_force_eV_per_angstrom": 0.034, "relaxation_settled": true, "thickest_mixed_layer_angstrom": 6.7, "contact_atoms": 35, "contact_atoms_over_3.6_angstrom_from_the_semiconductors": 0, "structure_from_the_learned_potential": {"lattice_angstrom": [[4.01, 4.01, 0.0], [-8.019, 4.01, 0.0], [0.701, -2.585, 35.557]], "species": ["As", "Ga", "Li", "Li", "Li", "Li", "Ga", "Li", "As", "As", "Li", "Li", "Li", "Ga", "Li", "Li", "As", "As", "As", "Li", "Ga", "Ga", "Ga", "As", "As", "As", "Ga", "Ga", "Ga", "As", "As", "As", "Ga", "Ga", "Ga", "As", "As", "As", "Ga", "Ga", "Ga", "As", "As", "As", "Ga", "Ga", "Ga", "As", "As", "As", "Ga", "Ga", "Ga", "Li", "As", "As", "As", "Li", "Li", "Ga", "Li", "Li", "Li", "Li", "As", "Ga", "As", "Li", "Li", "Li", "Li", "Li", "Ga", "As", "Li", "Li", "Li", "Li", "Li", "Li", "Li", "Li", "Li", "Li", "Li", "Li"], "cartesian_positions_angstrom": [[-1.721, 1.203, -15.306], [-4.702, 5.463, -14.892], [-3.681, 2.829, -14.675], [1.438, 3.121, -13.882], [-7.584, 4.269, -13.982], [-2.299, 5.532, -13.55], [-4.974, 5.22, -12.397], [-1.791, 2.161, -12.909], [-4.468, 2.606, -12.176], [0.506, 1.825, -11.83], [0.644, 4.306, -11.062], [-2.916, 7.382, -11.024], [-3.14, 4.231, -10.746], [-5.689, 5.986, -10.022], [-0.868, 1.99, -9.658], [-0.709, 6.072, -9.428], [1.994, 4.045, -8.683], [-2.008, 3.952, -8.588], [-6.003, 4.032, -8.534], [-3.449, 6.001, -8.468], [-0.003, 3.974, -7.172], [-0.035, 0.12, -7.096], [-3.978, 3.906, -7.046], [-4.004, 6.025, -5.71], [-0.009, 2.046, -5.653], [-4.002, 1.932, -5.662], [-2.005, 2.005, -4.253], [-2.005, 6.015, -4.253], [-6.015, 6.015, -4.253], [-2.005, 4.01, -2.835], [-6.015, 4.01, -2.835], [2.005, 4.01, -2.835], [0.0, 0.0, -1.418], [0.0, 4.01, -1.418], [-4.01, 4.01, -1.418], [0.0, 2.005, 0.0], [0.0, 6.015, 0.0], [-4.01, 6.015, 0.0], [-2.005, 6.015, 1.418], [2.005, 2.005, 1.418], [-2.005, 2.005, 1.418], [-6.015, 4.01, 2.835], [2.005, 4.01, 2.835], [-2.005, 4.01, 2.835], [0.0, 4.01, 4.253], [-4.01, 4.01, 4.253], [0.0, 0.0, 4.253], [0.022, 6.001, 5.684], [-4.018, 6.021, 5.7], [-0.006, 2.01, 5.672], [-1.974, 5.986, 7.074], [1.96, 2.009, 7.106], [-1.985, 2.03, 7.104], [-3.93, 5.793, 8.758], [-2.093, 3.972, 8.594], [-5.994, 4.041, 8.658], [2.028, 4.016, 8.669], [-0.105, 5.493, 9.081], [-0.073, 2.524, 9.159], [-3.961, 7.932, 10.27], [-4.051, 3.758, 10.301], [-5.775, 5.592, 10.883], [-1.597, 3.88, 11.113], [1.264, 4.277, 11.213], [-0.126, 1.968, 11.722], [-3.179, 5.921, 11.718], [-0.527, 6.02, 12.014], [3.689, 3.831, 13.125], [-2.045, 1.959, 13.454], [-4.092, 4.102, 13.404], [1.397, 1.938, 13.697], [-0.284, 4.488, 14.035], [-2.304, 6.414, 14.062], [2.066, 3.935, 15.136], [-5.008, 3.092, 16.215], [-2.36, 1.986, 16.348], [-7.473, 4.332, 15.948], [-2.332, 4.783, 16.326], [0.198, 3.241, 16.648], [-4.697, 5.903, 15.714], [-0.304, 5.51, 18.577], [2.58, 3.842, 18.053], [-2.774, 6.729, 18.998], [-2.0, 3.204, 18.981], [0.691, 1.701, 19.25], [-4.591, 4.648, 18.705]]}, "structure_relaxed_in_r2scan": {"lattice_angstrom": [[4.01, 4.01, 0.0], [-8.019, 4.01, 0.0], [0.741, -2.726, 35.543]], "species": ["As", "Ga", "Li", "Li", "Li", "Li", "Ga", "Li", "As", "As", "Li", "Li", "Li", "Ga", "Li", "Li", "As", "As", "As", "Li", "Ga", "Ga", "Ga", "As", "As", "As", "Ga", "Ga", "Ga", "As", "As", "As", "Ga", "Ga", "Ga", "As", "As", "As", "Ga", "Ga", "Ga", "As", "As", "As", "Ga", "Ga", "Ga", "As", "As", "As", "Ga", "Ga", "Ga", "Li", "As", "As", "As", "Li", "Li", "Ga", "Li", "Li", "Li", "Li", "As", "Ga", "As", "Li", "Li", "Li", "Li", "Li", "Ga", "As", "Li", "Li", "Li", "Li", "Li", "Li", "Li", "Li", "Li", "Li", "Li", "Li"], "cartesian_positions_angstrom": [[-1.76, 1.372, -15.238], [-4.661, 5.53, -14.956], [-3.689, 2.982, -14.561], [1.461, 3.196, -13.924], [-7.606, 4.376, -14.129], [-2.259, 5.733, -13.657], [-4.976, 5.068, -12.521], [-1.797, 2.113, -12.836], [-4.46, 2.474, -12.03], [0.559, 1.808, -11.82], [0.632, 4.25, -11.01], [-2.891, 7.37, -11.009], [-3.049, 4.268, -10.814], [-5.631, 5.957, -10.048], [-0.889, 1.954, -9.651], [-0.666, 6.089, -9.387], [1.996, 4.002, -8.659], [-2.012, 3.938, -8.574], [-6.015, 4.035, -8.501], [-3.443, 5.997, -8.508], [-0.006, 3.965, -7.169], [-0.042, 0.105, -7.086], [-3.985, 3.91, -7.038], [-4.005, 6.02, -5.69], [-0.011, 2.041, -5.644], [-4.002, 1.929, -5.654], [-2.005, 2.005, -4.253], [-2.005, 6.015, -4.253], [-6.015, 6.015, -4.253], [-2.005, 4.01, -2.835], [-6.015, 4.01, -2.835], [2.005, 4.01, -2.835], [0.0, 0.0, -1.418], [0.0, 4.01, -1.418], [-4.01, 4.01, -1.418], [0.0, 2.005, 0.0], [0.0, 6.015, 0.0], [-4.01, 6.015, 0.0], [-2.005, 6.015, 1.418], [2.005, 2.005, 1.418], [-2.005, 2.005, 1.418], [-6.015, 4.01, 2.835], [2.005, 4.01, 2.835], [-2.005, 4.01, 2.835], [0.0, 4.01, 4.253], [-4.01, 4.01, 4.253], [0.0, 0.0, 4.253], [0.028, 6.005, 5.666], [-4.005, 6.022, 5.69], [-0.001, 2.007, 5.658], [-1.952, 5.984, 7.074], [1.967, 2.003, 7.099], [-1.984, 2.008, 7.1], [-3.914, 5.789, 8.745], [-2.083, 3.962, 8.564], [-5.978, 4.045, 8.647], [2.045, 4.011, 8.646], [-0.101, 5.463, 9.182], [-0.046, 2.536, 9.165], [-3.946, 7.915, 10.271], [-4.014, 3.767, 10.303], [-5.711, 5.609, 10.888], [-1.58, 3.855, 11.093], [1.287, 4.249, 11.262], [-0.074, 1.964, 11.686], [-3.147, 5.864, 11.713], [-0.499, 5.992, 11.92], [3.74, 3.83, 13.104], [-2.018, 1.972, 13.416], [-4.115, 4.068, 13.408], [1.412, 1.904, 13.703], [-0.283, 4.556, 14.012], [-2.311, 6.401, 14.094], [2.051, 3.933, 15.004], [-5.111, 3.134, 16.268], [-2.525, 1.896, 16.289], [-7.625, 4.333, 15.973], [-2.345, 4.738, 16.274], [0.212, 3.206, 16.549], [-4.878, 5.925, 15.93], [-0.392, 5.444, 18.571], [2.532, 4.06, 18.246], [-2.868, 6.864, 18.874], [-2.023, 3.136, 18.869], [0.809, 1.828, 19.177], [-4.537, 4.668, 18.808]]}}, {"contact_face": "(100)", "contact_strains_percent": [3.2, 3.2], "area_angstrom2": 64.3, "formula": "As36Ga30Li40", "electron_barrier_eV": -0.23, "hole_barrier_eV": 1.45, "interface_energy_J_per_m2": -2.22, "rough_electron_barriers_at_the_semiconductors_upper_and_lower_faces_from_the_field_in_its_middle_eV": [-0.12, -0.34], "depth_of_the_deepest_atom_whose_bonding_differs_from_the_bulks_angstrom": 5.7, "k_mesh": [4, 4, 1], "largest_force_eV_per_angstrom": 0.075, "relaxation_settled": true, "thickest_mixed_layer_angstrom": 7.1, "contact_atoms": 40, "contact_atoms_over_3.6_angstrom_from_the_semiconductors": 3, "structure_from_the_learned_potential": {"lattice_angstrom": [[8.019, 0.0, 0.0], [0.0, 8.019, 0.0], [3.154, -3.627, 32.933]], "species": ["As", "As", "Li", "As", "As", "Li", "Li", "Li", "Li", "Li", "Li", "Ga", "Ga", "Li", "Ga", "Li", "As", "As", "As", "As", "Li", "Ga", "Ga", "Ga", "Ga", "As", "As", "As", "As", "Ga", "Ga", "Ga", "Ga", "As", "As", "As", "As", "Ga", "Ga", "Ga", "Ga", "As", "As", "As", "As", "Ga", "Ga", "Ga", "Ga", "As", "As", "As", "As", "Ga", "Ga", "Ga", "Ga", "As", "As", "As", "As", "Ga", "Ga", "Ga", "Ga", "As", "As", "As", "As", "Li", "Li", "Ga", "Ga", "Li", "Ga", "Li", "Li", "Li", "As", "Li", "As", "As", "Li", "As", "Li", "Li", "Li", "Li", "Li", "Li", "Li", "Li", "Li", "Li", "Li", "Li", "Li", "Li", "Li", "Li", "Li", "Li", "Li", "Li", "Li", "Li"], "cartesian_positions_angstrom": [[7.205, 6.322, -13.425], [5.089, 2.102, -12.893], [0.752, 7.616, -11.822], [1.069, 2.265, -11.841], [3.29, 6.236, -12.001], [3.111, 0.739, -12.151], [3.394, 3.708, -11.615], [1.013, 4.882, -12.212], [5.571, 7.615, -11.748], [6.824, 3.528, -11.742], [6.986, 5.954, -10.072], [1.499, 6.002, -10.037], [4.95, 1.958, -10.152], [-0.274, 1.774, -9.644], [2.484, 2.032, -9.776], [4.239, 5.966, -9.508], [6.002, 3.97, -8.844], [5.93, 7.953, -8.833], [2.087, 4.08, -8.513], [2.0, -0.033, -8.551], [5.998, 1.97, -7.279], [0.009, 4.026, -7.194], [4.068, 4.049, -7.115], [-0.016, 7.969, -7.154], [3.996, 7.976, -7.132], [4.041, 6.018, -5.68], [4.01, 1.999, -5.715], [7.983, 5.993, -5.727], [8.019, 2.001, -5.729], [6.015, 2.005, -4.253], [6.015, 6.015, -4.253], [2.005, 2.005, -4.253], [2.005, 6.015, -4.253], [6.015, 4.01, -2.835], [6.015, 0.0, -2.835], [2.005, 4.01, -2.835], [2.005, 0.0, -2.835], [0.0, 0.0, -1.418], [0.0, 4.01, -1.418], [4.01, 0.0, -1.418], [4.01, 4.01, -1.418], [0.0, 2.005, 0.0], [0.0, 6.015, 0.0], [4.01, 2.005, 0.0], [4.01, 6.015, 0.0], [2.005, 6.015, 1.418], [2.005, 2.005, 1.418], [6.015, 6.015, 1.418], [6.015, 2.005, 1.418], [2.005, 0.0, 2.835], [2.005, 4.01, 2.835], [6.015, 0.0, 2.835], [6.015, 4.01, 2.835], [4.01, 4.01, 4.253], [4.01, 0.0, 4.253], [8.019, 4.01, 4.253], [8.019, 0.0, 4.253], [4.013, 5.996, 5.68], [4.013, 2.028, 5.724], [8.019, 6.024, 5.707], [8.02, 1.993, 5.688], [2.011, 5.96, 7.074], [6.011, 5.961, 7.083], [1.968, 2.049, 7.096], [6.056, 2.049, 7.106], [2.102, 8.004, 8.566], [5.905, 8.007, 8.574], [2.005, 4.024, 8.654], [6.025, 4.02, 8.674], [4.014, 2.57, 9.144], [4.022, 5.578, 9.176], [8.018, 7.396, 9.7], [0.011, 4.834, 9.881], [1.514, 1.73, 10.442], [3.99, 0.053, 10.35], [6.484, 1.737, 10.479], [2.606, 4.108, 11.16], [5.43, 4.083, 11.241], [3.971, 2.055, 11.865], [6.647, 6.36, 11.648], [4.006, 6.126, 11.871], [8.008, 0.42, 12.072], [1.372, 6.377, 11.693], [-0.001, 4.39, 12.504], [5.369, 0.154, 12.964], [1.376, 2.319, 13.14], [6.728, 2.341, 13.3], [2.714, 0.06, 13.166], [-0.058, 7.043, 14.228], [5.522, 5.149, 13.885], [2.48, 4.89, 13.801], [8.129, 4.3, 15.276], [4.006, 2.318, 14.812], [1.205, 1.154, 15.906], [5.346, -0.279, 16.043], [2.826, 6.508, 16.047], [0.12, 6.691, 17.363], [5.418, 4.862, 16.663], [2.495, 3.532, 17.004], [6.556, 2.071, 16.424], [3.025, 0.649, 18.105], [0.14, 1.224, 19.406], [5.674, -1.027, 18.964], [2.582, 5.537, 19.341], [8.047, 4.002, 18.683], [4.957, 2.833, 18.796]]}, "structure_relaxed_in_r2scan": {"lattice_angstrom": [[8.019, 0.0, 0.0], [0.0, 8.019, 0.0], [3.377, -3.323, 33.302]], "species": ["As", "As", "Li", "As", "As", "Li", "Li", "Li", "Li", "Li", "Li", "Ga", "Ga", "Li", "Ga", "Li", "As", "As", "As", "As", "Li", "Ga", "Ga", "Ga", "Ga", "As", "As", "As", "As", "Ga", "Ga", "Ga", "Ga", "As", "As", "As", "As", "Ga", "Ga", "Ga", "Ga", "As", "As", "As", "As", "Ga", "Ga", "Ga", "Ga", "As", "As", "As", "As", "Ga", "Ga", "Ga", "Ga", "As", "As", "As", "As", "Ga", "Ga", "Ga", "Ga", "As", "As", "As", "As", "Li", "Li", "Ga", "Ga", "Li", "Ga", "Li", "Li", "Li", "As", "Li", "As", "As", "Li", "As", "Li", "Li", "Li", "Li", "Li", "Li", "Li", "Li", "Li", "Li", "Li", "Li", "Li", "Li", "Li", "Li", "Li", "Li", "Li", "Li", "Li", "Li"], "cartesian_positions_angstrom": [[7.283, 6.471, -13.339], [5.173, 2.655, -14.403], [0.922, 7.728, -11.785], [1.25, 2.32, -12.072], [3.348, 6.343, -11.942], [3.421, 0.966, -12.417], [3.606, 3.713, -12.047], [1.0, 4.907, -12.213], [5.668, 7.663, -11.746], [6.6, 2.778, -12.273], [6.984, 5.8, -10.355], [1.536, 6.022, -9.99], [5.243, 1.951, -10.187], [-0.126, 2.107, -9.833], [2.673, 2.052, -9.89], [4.266, 5.98, -9.502], [5.953, 4.027, -8.709], [5.951, 7.899, -8.73], [2.063, 4.051, -8.517], [2.0, 0.016, -8.557], [5.958, 1.959, -7.344], [-0.024, 4.041, -7.186], [4.033, 4.043, -7.08], [-0.036, 7.975, -7.185], [4.002, 7.953, -7.136], [4.011, 6.014, -5.638], [4.009, 1.981, -5.679], [8.002, 6.009, -5.702], [8.015, 2.002, -5.713], [6.015, 2.005, -4.253], [6.015, 6.015, -4.253], [2.005, 2.005, -4.253], [2.005, 6.015, -4.253], [6.015, 4.01, -2.835], [6.015, 0.0, -2.835], [2.005, 4.01, -2.835], [2.005, 0.0, -2.835], [0.0, 0.0, -1.418], [0.0, 4.01, -1.418], [4.01, 0.0, -1.418], [4.01, 4.01, -1.418], [0.0, 2.005, 0.0], [0.0, 6.015, 0.0], [4.01, 2.005, 0.0], [4.01, 6.015, 0.0], [2.005, 6.015, 1.418], [2.005, 2.005, 1.418], [6.015, 6.015, 1.418], [6.015, 2.005, 1.418], [2.005, 0.0, 2.835], [2.005, 4.01, 2.835], [6.015, 0.0, 2.835], [6.015, 4.01, 2.835], [4.01, 4.01, 4.253], [4.01, 0.0, 4.253], [8.019, 4.01, 4.253], [8.019, 0.0, 4.253], [4.016, 5.988, 5.656], [4.009, 2.029, 5.705], [8.044, 5.981, 5.652], [8.027, 2.009, 5.682], [2.01, 5.92, 7.085], [6.045, 5.91, 7.043], [1.988, 2.027, 7.142], [6.039, 2.02, 7.121], [2.137, 7.96, 8.471], [5.971, 7.927, 8.425], [2.033, 4.003, 8.7], [5.984, 4.013, 8.685], [4.017, 2.898, 9.893], [4.007, 5.758, 9.24], [8.058, 7.468, 9.643], [0.0, 4.861, 9.919], [1.725, 1.719, 10.572], [4.1, 0.39, 10.154], [6.603, 1.869, 10.251], [2.458, 4.395, 11.381], [5.466, 4.325, 11.405], [3.873, 2.776, 12.644], [6.588, 6.594, 11.576], [3.987, 6.468, 11.816], [7.954, 0.639, 12.0], [1.359, 6.62, 11.737], [-0.079, 4.618, 12.53], [5.271, 0.533, 12.696], [1.302, 2.556, 13.255], [6.546, 2.579, 13.424], [2.688, 0.284, 13.331], [-0.134, 7.039, 14.023], [5.473, 5.255, 13.814], [2.646, 5.072, 14.023], [8.057, 4.206, 15.432], [3.874, 2.422, 15.064], [1.058, 1.042, 16.16], [4.658, -0.376, 15.864], [2.168, 6.508, 16.784], [-0.652, 6.676, 16.812], [5.21, 4.866, 16.702], [2.566, 3.411, 17.426], [6.436, 2.024, 16.764], [2.881, 0.792, 18.629], [0.394, 1.946, 19.514], [5.727, -0.738, 18.896], [3.157, 5.656, 19.343], [8.273, 4.645, 18.593], [5.244, 3.314, 19.189]]}}, {"contact_face": "(110)", "contact_strains_percent": [5.3, -0.7], "area_angstrom2": 80.4, "formula": "As45Ga38Li52", "electron_barrier_eV": 0.15, "hole_barrier_eV": 1.07, "interface_energy_J_per_m2": -2.15, "rough_electron_barriers_at_the_semiconductors_upper_and_lower_faces_from_the_field_in_its_middle_eV": [-0.28, 0.58], "depth_of_the_deepest_atom_whose_bonding_differs_from_the_bulks_angstrom": 4.3, "k_mesh": [4, 4, 1], "largest_force_eV_per_angstrom": 0.067, "relaxation_settled": true, "thickest_mixed_layer_angstrom": 6.3, "contact_atoms": 52, "contact_atoms_over_3.6_angstrom_from_the_semiconductors": 4, "structure_from_the_learned_potential": {"lattice_angstrom": [[4.01, 8.019, 0.0], [-8.019, 4.01, 0.0], [-1.463, -2.65, 34.419]], "species": ["As", "Ga", "Li", "Li", "Li", "Li", "Li", "Li", "Li", "Li", "As", "As", "As", "As", "Li", "Li", "Li", "Li", "Li", "Ga", "Ga", "Li", "Li", "Li", "Li", "As", "As", "As", "As", "As", "Ga", "Ga", "Ga", "Ga", "Ga", "As", "As", "As", "As", "As", "Ga", "Ga", "Ga", "Ga", "Ga", "As", "As", "As", "As", "As", "Ga", "Ga", "Ga", "Ga", "Ga", "As", "As", "As", "As", "As", "Ga", "Ga", "Ga", "Ga", "Ga", "As", "As", "As", "As", "As", "Ga", "Ga", "Ga", "Ga", "Ga", "As", "As", "As", "As", "As", "Ga", "Ga", "Ga", "Ga", "Ga", "As", "As", "As", "As", "Li", "As", "Li", "Li", "Ga", "Ga", "Ga", "Ga", "Li", "Li", "Li", "Li", "As", "As", "Li", "Li", "Li", "As", "Li", "Li", "Li", "Li", "Li", "Li", "Li", "Ga", "As", "As", "Li", "Li", "Li", "Li", "Li", "Li", "Li", "Li", "Li", "Li", "Li", "Li", "Li", "Li", "Li", "Li", "Li", "Li"], "cartesian_positions_angstrom": [[-1.664, 11.545, -14.805], [-1.82, 1.845, -13.496], [-0.09, 4.234, -13.295], [-2.999, 9.444, -13.739], [-3.749, 11.954, -13.301], [-5.342, 5.775, -13.495], [-2.185, 6.09, -13.198], [1.898, 6.528, -13.057], [-0.046, 8.457, -12.892], [-3.972, 3.437, -12.816], [0.358, 2.129, -12.147], [-3.867, 5.592, -11.453], [-4.152, 10.061, -11.614], [-0.141, 6.234, -11.516], [-5.612, 7.661, -11.323], [2.681, 8.481, -11.105], [-6.199, 4.232, -11.011], [-1.617, 3.618, -11.162], [-2.744, 8.02, -11.07], [1.858, 6.105, -9.961], [-1.93, 5.892, -9.793], [-4.732, 5.985, -9.125], [0.288, 2.058, -9.242], [-3.298, 10.061, -9.241], [-0.13, 10.052, -9.059], [-1.975, 3.808, -8.568], [1.968, 4.034, -8.629], [2.028, 8.165, -8.626], [-6.021, 3.991, -8.521], [-1.998, 8.021, -8.574], [-0.001, 4.037, -7.1], [0.034, 7.959, -7.126], [-4.028, 8.049, -7.112], [-4.02, 4.02, -7.066], [-8.009, 4.0, -7.078], [-4.006, 1.977, -5.687], [-4.009, 6.036, -5.678], [-4.021, 10.021, -5.66], [0.003, 2.013, -5.672], [0.005, 6.008, -5.668], [2.005, 6.015, -4.253], [-2.005, 2.005, -4.253], [-2.005, 6.015, -4.253], [-2.005, 10.024, -4.253], [-6.015, 6.015, -4.253], [2.005, 8.019, -2.835], [-2.005, 4.01, -2.835], [-2.005, 8.019, -2.835], [-6.015, 4.01, -2.835], [2.005, 4.01, -2.835], [-4.01, 8.019, -1.418], [4.01, 8.019, -1.418], [0.0, 4.01, -1.418], [0.0, 8.019, -1.418], [-4.01, 4.01, -1.418], [-4.01, 10.024, 0.0], [0.0, 2.005, 0.0], [0.0, 6.015, 0.0], [-4.01, 2.005, 0.0], [-4.01, 6.015, 0.0], [-2.005, 6.015, 1.418], [-2.005, 10.024, 1.418], [-6.015, 6.015, 1.418], [2.005, 6.015, 1.418], [-2.005, 2.005, 1.418], [-2.005, 8.019, 2.835], [-6.015, 4.01, 2.835], [2.005, 4.01, 2.835], [2.005, 8.019, 2.835], [-2.005, 4.01, 2.835], [0.0, 4.01, 4.253], [0.0, 8.019, 4.253], [-4.01, 4.01, 4.253], [-4.01, 8.019, 4.253], [0.0, 0.0, 4.253], [0.009, 5.99, 5.713], [-3.982, 2.014, 5.691], [-4.068, 6.013, 5.683], [-3.971, 10.02, 5.666], [-0.024, 2.024, 5.714], [-2.066, 5.948, 7.034], [2.09, 5.961, 7.072], [-1.97, 10.063, 7.077], [-6.066, 6.072, 7.125], [-2.022, 2.091, 7.155], [2.022, 7.997, 8.488], [-2.0, 8.042, 8.534], [-5.957, 3.995, 8.632], [2.043, 4.073, 8.741], [-0.061, 5.593, 8.717], [-2.081, 4.016, 8.781], [-4.005, 6.082, 8.866], [0.002, 2.561, 9.491], [-3.893, 8.897, 10.031], [-3.996, 11.567, 9.932], [0.041, 8.295, 10.036], [-4.045, 2.865, 10.038], [1.762, 6.21, 10.568], [-1.942, 6.738, 10.867], [-5.541, 5.156, 11.149], [-1.498, 3.757, 11.639], [-3.84, 7.755, 12.236], [-0.072, 1.283, 11.826], [1.356, 9.235, 12.098], [-3.763, 10.454, 12.484], [1.372, 3.492, 12.287], [-4.116, 3.552, 12.446], [0.182, 6.676, 12.996], [-3.022, 5.591, 13.406], [-6.331, 4.554, 13.643], [2.985, 8.424, 14.096], [-1.189, 9.228, 12.385], [-2.37, 2.821, 14.176], [-5.26, 8.74, 14.205], [-0.223, 4.512, 14.3], [-3.555, 10.626, 15.083], [0.458, 8.525, 14.709], [-2.258, 4.602, 16.254], [0.424, 3.598, 16.552], [-4.821, 6.284, 16.189], [-4.968, 2.636, 14.966], [-2.546, 1.443, 16.885], [-7.414, 4.552, 16.634], [-0.657, 6.69, 15.988], [-6.052, 10.608, 15.859], [-2.479, 8.301, 14.537], [-1.679, 3.516, 18.879], [-6.965, 6.038, 19.018], [-4.603, 4.119, 18.291], [-0.48, 8.806, 19.14], [2.943, 7.376, 19.363], [-2.858, 9.711, 17.282], [0.24, 5.751, 18.829], [-5.239, 8.443, 18.283], [-2.735, 6.632, 18.475]]}, "structure_relaxed_in_r2scan": {"lattice_angstrom": [[4.01, 8.019, 0.0], [-8.019, 4.01, 0.0], [-1.505, -2.658, 34.366]], "species": ["As", "Ga", "Li", "Li", "Li", "Li", "Li", "Li", "Li", "Li", "As", "As", "As", "As", "Li", "Li", "Li", "Li", "Li", "Ga", "Ga", "Li", "Li", "Li", "Li", "As", "As", "As", "As", "As", "Ga", "Ga", "Ga", "Ga", "Ga", "As", "As", "As", "As", "As", "Ga", "Ga", "Ga", "Ga", "Ga", "As", "As", "As", "As", "As", "Ga", "Ga", "Ga", "Ga", "Ga", "As", "As", "As", "As", "As", "Ga", "Ga", "Ga", "Ga", "Ga", "As", "As", "As", "As", "As", "Ga", "Ga", "Ga", "Ga", "Ga", "As", "As", "As", "As", "As", "Ga", "Ga", "Ga", "Ga", "Ga", "As", "As", "As", "As", "Li", "As", "Li", "Li", "Ga", "Ga", "Ga", "Ga", "Li", "Li", "Li", "Li", "As", "As", "Li", "Li", "Li", "As", "Li", "Li", "Li", "Li", "Li", "Li", "Li", "Ga", "As", "As", "Li", "Li", "Li", "Li", "Li", "Li", "Li", "Li", "Li", "Li", "Li", "Li", "Li", "Li", "Li", "Li", "Li", "Li"], "cartesian_positions_angstrom": [[-1.663, 11.549, -14.732], [-1.853, 1.863, -13.447], [-0.036, 4.265, -13.33], [-2.992, 9.432, -13.738], [-3.793, 11.958, -13.325], [-5.326, 5.793, -13.516], [-2.154, 6.111, -13.193], [1.891, 6.474, -13.06], [-0.03, 8.394, -13.016], [-3.975, 3.447, -12.802], [0.334, 2.138, -12.151], [-3.852, 5.591, -11.426], [-4.173, 10.057, -11.579], [-0.142, 6.252, -11.452], [-5.625, 7.651, -11.334], [2.645, 8.471, -11.126], [-6.217, 4.257, -11.041], [-1.63, 3.646, -11.201], [-2.724, 8.015, -11.099], [1.86, 6.094, -9.948], [-1.939, 5.89, -9.781], [-4.749, 5.999, -9.138], [0.289, 2.086, -9.316], [-3.264, 10.054, -9.253], [-0.08, 10.035, -9.152], [-1.979, 3.806, -8.546], [1.966, 4.036, -8.584], [2.03, 8.16, -8.602], [-6.021, 3.999, -8.508], [-1.999, 8.018, -8.541], [-0.008, 4.031, -7.086], [0.04, 7.959, -7.12], [-4.028, 8.048, -7.094], [-4.02, 4.01, -7.07], [-8.013, 4.006, -7.079], [-4.008, 1.976, -5.673], [-4.01, 6.027, -5.665], [-4.019, 10.03, -5.646], [0.004, 2.011, -5.654], [0.003, 6.008, -5.651], [2.005, 6.015, -4.253], [-2.005, 2.005, -4.253], [-2.005, 6.015, -4.253], [-2.005, 10.024, -4.253], [-6.015, 6.015, -4.253], [2.005, 8.019, -2.835], [-2.005, 4.01, -2.835], [-2.005, 8.019, -2.835], [-6.015, 4.01, -2.835], [2.005, 4.01, -2.835], [-4.01, 8.019, -1.418], [4.01, 8.019, -1.418], [0.0, 4.01, -1.418], [0.0, 8.019, -1.418], [-4.01, 4.01, -1.418], [-4.01, 10.024, 0.0], [0.0, 2.005, 0.0], [0.0, 6.015, 0.0], [-4.01, 2.005, 0.0], [-4.01, 6.015, 0.0], [-2.005, 6.015, 1.418], [-2.005, 10.024, 1.418], [-6.015, 6.015, 1.418], [2.005, 6.015, 1.418], [-2.005, 2.005, 1.418], [-2.005, 8.019, 2.835], [-6.015, 4.01, 2.835], [2.005, 4.01, 2.835], [2.005, 8.019, 2.835], [-2.005, 4.01, 2.835], [0.0, 4.01, 4.253], [0.0, 8.019, 4.253], [-4.01, 4.01, 4.253], [-4.01, 8.019, 4.253], [0.0, 0.0, 4.253], [0.024, 5.996, 5.673], [-3.993, 2.008, 5.673], [-4.052, 6.013, 5.672], [-3.973, 10.022, 5.661], [-0.037, 2.019, 5.686], [-2.026, 5.938, 7.029], [2.076, 5.958, 7.074], [-1.972, 10.049, 7.088], [-6.078, 6.063, 7.11], [-2.034, 2.081, 7.148], [2.003, 7.989, 8.479], [-1.991, 8.012, 8.518], [-5.971, 4.003, 8.602], [2.049, 4.058, 8.714], [-0.066, 5.564, 8.824], [-2.077, 4.011, 8.734], [-3.998, 6.081, 8.845], [-0.001, 2.561, 9.504], [-3.881, 8.893, 10.019], [-4.011, 11.582, 9.929], [0.022, 8.32, 10.016], [-4.048, 2.889, 10.021], [1.772, 6.175, 10.676], [-1.919, 6.743, 10.954], [-5.562, 5.14, 11.142], [-1.505, 3.752, 11.653], [-3.833, 7.78, 12.229], [-0.085, 1.292, 11.812], [1.329, 9.236, 12.126], [-3.785, 10.466, 12.526], [1.39, 3.491, 12.304], [-4.117, 3.55, 12.403], [0.18, 6.652, 13.055], [-3.05, 5.594, 13.433], [-6.323, 4.606, 13.695], [2.998, 8.493, 14.148], [-1.195, 9.218, 12.488], [-2.399, 2.821, 14.212], [-5.274, 8.722, 14.243], [-0.252, 4.474, 14.293], [-3.586, 10.634, 15.089], [0.428, 8.548, 14.678], [-2.246, 4.616, 16.242], [0.469, 3.555, 16.514], [-4.785, 6.223, 16.157], [-4.968, 2.687, 15.115], [-2.581, 1.489, 16.824], [-7.382, 4.546, 16.632], [-0.672, 6.692, 15.952], [-6.082, 10.644, 15.846], [-2.507, 8.306, 14.61], [-1.67, 3.517, 18.785], [-6.968, 6.081, 18.989], [-4.55, 4.165, 18.264], [-0.511, 8.826, 19.095], [2.91, 7.399, 19.336], [-2.811, 9.771, 17.314], [0.244, 5.694, 18.771], [-5.157, 8.421, 18.182], [-2.691, 6.695, 18.454]]}}], "notes_on_the_results": {"notes": ["in cells 1, 2, 3 and 4 the two interfaces together are rich in the semiconductor's anions, as the search could choose among a face's endings and add atoms; a real contact with fewer to draw on could have another barrier", "in cell 2 none of the contact's atoms is clear of the semiconductor's, so the Fermi level is the reacted layer's, which needn't be a metal", "at electron barriers under 0.23 eV the Fermi level is inside r²SCAN's own conduction band, whose electrons may hold the barrier up", "in all of its cells the two crystals have mixed, so the interface isn't abrupt: the barrier there is that of the mixed layer found, and not of the contact's own crystal and face, and the interface energy includes the heat of that reaction, as far as this thin cell and short search let it go", "the search could add or remove atoms at the chemical potentials given, as if from a reservoir, and the interface energy includes what that gained; had the two crystals been their only source, with pure elements left over, the same cells would give −1.98 J/m², or less if those elements reacted in turn", "in cells 1, 3 and 4 the thin contact has sheared, changed its structure or lost its order, as most atoms in its middle have left its crystal's sites, and the interface energy includes what that gained", "the calculated gap is 0.2 to 0.4 eV narrower than the measured one"]}, "run_times": ["structure search with the learned potential PET-MAD, 4 runs (86 to 139 atoms): 493 to 721 s each on 16 vCPUs (AMD EPYC).", "r²SCAN relaxation in our DFT code, 4 runs (86 to 139 atoms): 101 to 257 s each on 16 vCPUs (AMD EPYC).", "r²SCAN single point in our DFT code (139 atoms): 755 s on 16 vCPUs (AMD EPYC).", "r²SCAN single point in our DFT code, 3 runs (86 to 135 atoms): 93 to 171 s each on 16 vCPUs (AMD EPYC)."]}